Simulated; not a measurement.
{"formula": "CsAsSe3", "space_group": "P2_1", "property": "electric field gradients and quadrupole couplings", "method": {"name": "r²SCAN+rVV10", "program": "dft", "known_error": "In our tests on 74 crystals, 83 quadrupole couplings of various elements lay typically 10% from the measured ones, and within 25% four times in five, though small ones can be far off."}, "notes": ["The gradients are for atoms at rest. Vzz is the tensor's principal value of largest size. A coupling is the size of eQVzz/h, for the isotope's tabulated quadrupole moment Q (Stone, IAEA, INDC(NDS)-0833, 2021). A site's number counts its element's sites in the structure's order.", "The remaining notes are on the crystal's structure and ground state.", "The gap in r²SCAN+rVV10 is typically 20 to 30% too narrow, by our tests."], "caution": "Some of these results are doubtful; see the notes after them.", "values": {"sites": {"Cs": {"Vzz_1e21_V_per_m2": -1.91, "asymmetry": 0.3, "isotope": "133Cs", "quadrupole_coupling_size_MHz": 0.158, "highest_NQR_line_MHz": 0.034}, "As": {"Vzz_1e21_V_per_m2": -20.4, "asymmetry": 0.3, "Vzz_axis": "at 39° to its shortest bond (to Se)", "isotope": "75As", "quadrupole_coupling_size_MHz": 153, "highest_NQR_line_MHz": 77.8}, "Se1": {"Vzz_1e21_V_per_m2": -48.5, "asymmetry": 0.77}, "Se2": {"Vzz_1e21_V_per_m2": -49.9, "asymmetry": 0.84}, "Se3": {"Vzz_1e21_V_per_m2": 42.6, "asymmetry": 0.06}}}, "structure": {"cell": {"a": 5.015, "b": 7.871, "c": 8.548, "beta": 99.9}, "sites": [["Cs", "2a", 0.0625, 0, 0.1862], ["As", "2a", 0.2824, 0.0488, 0.7573], ["Se", "2a", 0.0885, 0.4015, 0.4182], ["Se", "2a", 0.4157, 0.6139, 0.4408], ["Se", "2a", 0.486, 0.8292, 0.905]], "relaxed_in": "r²SCAN+rVV10", "starting_structure": "a calculated one from the Alexandria database"}, "ground_state": {"method": "r²SCAN+rVV10", "program": "dft", "energy_above_hull_meV_per_atom": 0, "magnetic_order": "none"}, "notes_on_the_results": {"notes": ["By Löwdin's projections, As's p orbital along the axis of Vzz holds 1.17 electrons, and the two across it 0.88 each on average. These counts move charge from anions to cations, so they compare only between sites with like neighbours, and to about 0.03 electron. In our tests such counts followed large changes of a gradient, but not always those of about 10%.", "Where the asymmetry is near 1, Vzz's sign and axis say little."]}, "run_times": {"this_property": ["r²SCAN+rVV10 single point with electric field gradients (10 atoms, 128 k-points): 13 s on 16 vCPUs (AMD EPYC).", "r²SCAN+rVV10 single point (10 atoms, 128 k-points): 19 s on 16 vCPUs (AMD EPYC).", "Together these used 8.5 vCPU-minutes."]}}